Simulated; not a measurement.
{"formula": "C10H10CrO5S", "space_group": "P-1", "property": "relaxed structure and formation energy", "method": {"name": "r²SCAN+rVV10", "program": "dft", "known_error": "On molecular and organic crystals with hydrogen in our tests, none with a Hubbard U, it put 14 formation energies 0.1 eV per atom below their measured enthalpies, and made volumes 5% too small, on average. Its competing phases and elements may have used any of our builds. Put on one zero, their energies agreed within 0.13 meV per atom in nine of ten, but about one magnetic run in fifty ended in another state."}, "notes": ["The hull is built from a list of measured and predicted phases of these elements, in the same method. Most of those were relaxed by a learned potential and then loosely by DFT, which in a few left the potential's cell as it was.", "In our tests the cohesive energies of 22 transition metals missed by 0.4 eV per atom on average, and a compound carries its elements' errors in proportion.", "The formation energy leaves out zero-point energy, which matters with so much hydrogen.", "The cohesive energy is relative to free atoms, and not to free molecules.", "An organic compound can lie far above the hull and still keep, since its bonds change only over high barriers.", "The groups are judged by their atoms' distances, and leave out bonds to metals.", "A label such as H1 counts that element's sites, in the structure's order.", "Our list of phases has no other structure of this formula, so none was compared.", "In a crystal of molecules, the gap in r²SCAN+rVV10 was typically 35 to 45% narrower than by G₀W₀ in our tests."], "values": {"formation_energy_eV_per_atom": -0.348, "energy_above_hull_meV_per_atom": 342, "cohesive_energy_eV_per_atom": 4.85, "band_gap_eV": 2.39, "gap_is_direct": false, "least_direct_gap_eV": 2.41, "density_g_per_cm3": 1.62, "volume_Å3_per_atom": 11.16, "magnetic_order": "none", "covalent_groups_of_non_metals_per_formula_unit": {"C5H10S": 1, "CO": 5}, "dimensions_of_bonding": 0, "is_polar": false, "nearest_neighbours_Å": {"H–C": 1.09, "C–O": 1.15, "C–C": 1.49, "C–S": 1.67, "Cr–C": 1.87}, "neighbours": {"Cr": "6 C at 1.87 to 2.05 Å [CrC₆ octahedron]", "H1, H2, H3, H4, H5, H6, H7, H8, H9 and H10": "1 C at 1.09 to 1.10 Å", "C1, C2, C3, C8 and C9": "1 O at 1.15 Å and 1 Cr at 1.87 to 1.89 Å (O–C–Cr 177 to 180°)", "C4 and C7": "3 H at 1.09 to 1.10 Å and 1 C at 1.49 to 1.52 Å", "C5": "2 H at 1.09 Å (107° apart) and 2 C at 1.52 Å (C–C–C 110°)", "C6": "1 C at 1.49 Å, 1 S at 1.67 Å (C–C–S 118°) and 1 Cr at 2.05 Å", "C10": "2 H at 1.09 Å (108° apart), 1 C at 1.52 Å and 1 S at 1.82 Å (C–C–S 113°)", "O1, O2, O3, O4 and O5": "1 C at 1.15 Å", "S": "2 C at 1.67 and 1.82 Å (111° apart)"}, "lowest_mixture_of_other_formulas": [{"formula": "H2O", "space_group": "R-3", "share_of_atoms": 0.444, "formation_energy_eV_per_atom": -1.067, "structure_is_from": "the Materials Project"}, {"formula": "C", "share_of_atoms": 0.361}, {"formula": "Cr(OH)3", "space_group": "R-3", "share_of_atoms": 0.086, "formation_energy_eV_per_atom": -1.597, "structure_is_by_analogy": true}, {"formula": "Cr2S3", "space_group": "R-3", "share_of_atoms": 0.062, "formation_energy_eV_per_atom": -1.059, "structure_is_from": "the Materials Project"}, {"formula": "CH4", "space_group": "I-43m", "share_of_atoms": 0.046, "formation_energy_eV_per_atom": -0.258, "structure_is_from": "the Materials Project"}], "energy_above_that_mixture_meV_per_atom": 342}, "structure": {"cell": {"a": 6.005, "b": 8.44, "c": 12.321, "alpha": 77.84, "beta": 80.83, "gamma": 87.24}, "sites": [["Cr", "2i", 0.178, 0.2773, 0.1909], ["H", "2i", 0.086, 0.644, 0.3704], ["H", "2i", 0.1375, 0.3913, 0.5166], ["H", "2i", 0.1253, 0.0982, 0.6123], ["H", "2i", 0.1648, 0.4459, 0.6443], ["H", "2i", 0.1573, 0.151, 0.7397], ["H", "2i", 0.2409, 0.8367, 0.1975], ["H", "2i", 0.3442, 0.9815, 0.078], ["H", "2i", 0.4655, 0.731, 0.3462], ["H", "2i", 0.4681, 0.1297, 0.835], ["H", "2i", 0.496, 0.232, 0.5226], ["C", "2i", 0.0098, 0.7608, 0.6694], ["C", "2i", 0.0249, 0.8271, 0.8726], ["C", "2i", 0.039, 0.4781, 0.1449], ["C", "2i", 0.0976, 0.355, 0.6078], ["C", "2i", 0.1978, 0.188, 0.6484], ["C", "2i", 0.333, 0.0562, 0.2352], ["C", "2i", 0.3675, 0.9314, 0.1644], ["C", "2i", 0.3803, 0.3093, 0.0543], ["C", "2i", 0.3782, 0.3812, 0.2546], ["C", "2i", 0.4528, 0.1896, 0.6134], ["O", "2i", 0.0432, 0.3966, 0.8822], ["O", "2i", 0.1178, 0.7857, 0.5819], ["O", "2i", 0.148, 0.891, 0.911], ["O", "2i", 0.5035, 0.3307, 0.9715], ["O", "2i", 0.4968, 0.4474, 0.2943], ["S", "2i", 0.4171, 0.0114, 0.3613]], "relaxed_in": "r²SCAN+rVV10", "before_relaxation": {"source": "a measured one from the Crystallography Open Database", "space_group": "P-1", "cell": {"a": 6.132, "b": 8.468, "c": 12.619, "alpha": 77.26, "beta": 81.53, "gamma": 87.88}, "sites": [["Cr", "2i", 0.1778, 0.2715, 0.1914], ["H", "2i", 0.0424, 0.6476, 0.3695], ["H", "2i", 0.142, 0.3817, 0.5244], ["H", "2i", 0.1496, 0.1082, 0.6212], ["H", "2i", 0.1836, 0.44, 0.6321], ["H", "2i", 0.1918, 0.1667, 0.7288], ["H", "2i", 0.2514, 0.8374, 0.2], ["H", "2i", 0.3359, 0.9739, 0.0937], ["H", "2i", 0.4626, 0.7344, 0.3541], ["H", "2i", 0.4921, 0.1187, 0.8299], ["H", "2i", 0.4934, 0.2384, 0.5294], ["C", "2i", 0.0094, 0.7656, 0.6719], ["C", "2i", 0.0261, 0.8318, 0.872], ["C", "2i", 0.0424, 0.4748, 0.1444], ["C", "2i", 0.1165, 0.3563, 0.6048], ["C", "2i", 0.2195, 0.193, 0.6476], ["C", "2i", 0.3242, 0.0511, 0.2371], ["C", "2i", 0.3577, 0.925, 0.1694], ["C", "2i", 0.375, 0.3043, 0.0567], ["C", "2i", 0.3784, 0.3767, 0.2537], ["C", "2i", 0.4658, 0.1934, 0.6095], ["O", "2i", 0.037, 0.4009, 0.8827], ["O", "2i", 0.1167, 0.7893, 0.588], ["O", "2i", 0.148, 0.893, 0.9096], ["O", "2i", 0.493, 0.3253, 0.9758], ["O", "2i", 0.495, 0.4425, 0.2916], ["S", "2i", 0.4079, 0.0069, 0.3613]]}}, "measured": ["Measured at 173 K: a = 6.132 Å, b = 8.468 Å, c = 12.619 Å, α = 77.26°, β = 81.53° and γ = 87.88° (Esterhuysen et al., Acta Crystallographica E, 2006; COD 2209676). The relaxed volume is 4.7% smaller. In the measured cell, the relaxed fractional coordinates put every atom but H within 0.14 Å of its measured place, and every H within 0.27 Å. A measured place of H is often rough, above all where it was found with X-rays, which hardly see H and put it too near the atom that it is bonded to."], "notes_on_the_results": {"notes": ["DFT reaches this structure both by itself and after a learned potential has taken the relaxation's first steps. No distortion of lower symmetry was looked for, except any that an order of spins or orbitals brings, so the crystal may be unstable against one.", "The strongest bonds, judged by their lengths, form separate CrH₁₀C₁₀O₅S groups, and the shortest contact between those is H–H at 2.38 Å. Between atoms other than H it is C–O at 3.05 Å.", "The formation energy is relative to antiferromagnetic bcc Cr, H₂ molecules, graphite, O₂ molecules and orthorhombic S₈.", "No moments survive from a start with parallel spins.", "The band gap is indirect, from the zone-boundary point k = (0, 0, 0.5) to the zone-boundary point k = (0.5, 0.5, 0.5). The least direct gap lies at the zone-boundary point k = (0.5, 0.5, 0.5). Here k is in the reciprocal axes of the conventional cell."]}, "run_times": {"relaxation_and_ground_state": ["The learned potential PET-OMat, first guess at the structure, which DFT may not use (54 atoms): 28 s on 4 vCPUs (Intel Xeon).", "r²SCAN+rVV10 single point, 2 runs (54 atoms, spin-polarised): 12 s (20 k-points) and 18 s (18 k-points) on 16 vCPUs (AMD EPYC).", "r²SCAN+rVV10 relaxation, 5 runs (54 atoms): from 13 s (20 k-points, 2 steps) to 46 s (18 k-points, 14 steps) on 16 vCPUs (AMD EPYC), summing to 2.0 min.", "r²SCAN+rVV10 single point with band energies, 2 runs (54 atoms, 20 k-points): 20 s (bands at 45 k-points) and 27 s (bands at 82 k-points) on 16 vCPUs (AMD EPYC).", "Together these used 54 vCPU-minutes."]}}